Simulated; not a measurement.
{"material": "amorphous Si₀.₇Hf₀.₃O₂ on monolayer WSe₂", "family": "amorphous insulators on monolayer channels", "design": {"channel": "WSe2", "host": "Si", "guest": "Hf", "share": 0.3, "nitrogen": 0}, "what": "one periodic stack of amorphous Si₀.₇Hf₀.₃O₂ and monolayer WSe₂, with two interfaces", "formula": "Hf13W12H8O90Se24Si30", "method": "A stack is periodic, with one perfect trigonal prismatic sheet of 12 formula units between the two faces of a film of the insulator. The film was melted and quenched alone by the learned potential PET-MAD, with every mass set to 25 u, and four hydrogens on each face, which extra anions balance (two H₂O in an oxide). Restraints kept it within 21 Å, the anions apart, and each hydrogen on an anion near its face. That potential, with D3's dispersion, laid the sheet on the film and set the stack's height. Then r²SCAN+rVV10 relaxed its atoms for up to about eight steps at Γ, and r²SCAN at one other k-point lined up the sheet and the film's middle by the potentials at their atoms. The insulator's edges are medians over 6 cells of the glass alone, which PET-MAD quenched and r²SCAN relaxed. They are from PBE0 with 1/ε∞ of exact exchange, in one snapshot of PET-MAD's zero-point and 300 K vibrations. The sheet is cut from the 2H crystal, as r²SCAN+rVV10 relaxes that. Its edges are the free sheet's in HSE06, each moved as spin–orbit coupling moves r²SCAN's. The code is our DFT code, but for the crystal, the spin–orbit shifts and the glass's ε∞, which are VASP's.", "check_against_measurements": {"summary": "This method failed its check, against 20 barriers for holes by photoemission on MoS₂ and WS₂ of one or more layers. A change of insulator was 1.31 eV off (root mean square), where 0.5 was allowed and predicting no change gives 1.28. The values were 1.0 eV off, and the worst, one each of TiO₂ and ZnO, 2.5 eV. Three changes of channel on silica were 0.95 eV off, against 0.57. Six conduction edges by internal photoemission were from 0.4 eV too low to 1.4 eV too high. These figures are from before hydrogen was tethered to the anions in the melt. The channel's gap, which the barrier for electrons subtracts, is unchecked, as are the density, the permittivity and the bonds.", "properties": {}}, "caveats": ["The barriers rest on the dipoles of the film's faces, which the potential and the assumed amount of hydrogen set, and the standard errors leave that out. The potential feels no long-range field, and nothing keeps a film unpolarised. So a stack's barriers are for the film's middle, between faces whose own can differ by 2 eV. An insulator that is grown on a sheet may meet it quite differently, and its screening of the sheet's gap isn't included.", "A stack has a gap if r²SCAN gives it over 0.3 eV at its one k-point. The others are averaged in, and the mean is unsound if they are the majority.", "By our own rule, a cell is partly crystallised if its cations' strongest Bragg peak is over half a perfect crystal's. Glassy ones have 0.15 to 0.4 of it, and some lie between.", "The hybrid's gaps of these glasses can miss those of real films by about 2 eV either way. Silica's is 9.9 eV against a measured 8.9 (Afanas'ev and Stesmans, 2000).", "The quick quench leaves defects in some films, such as molecules of water, or silicon with under four anions."], "against_photoemission": "This very pair wasn't compared. In the check's SiO₂ on multilayer WSe₂, the insulator's conduction edge over the channel's valence edge is 0.41 eV below one group's measured value. This design may miss by another amount.", "this_stack": {"electron_barrier_ev": 2.236, "hole_barrier_ev": 4.447, "r2scan_gap_at_one_k_point_ev": 2.231}, "mean_of_all_stacks": {"electron_barrier_ev": 1.979, "hole_barrier_ev": 4.705, "percent_with_a_gap": 100.0}, "partly_crystallised": false, "strongest_bragg_peak_of_the_cations": 0.249, "closest_pair_across_without_hydrogen": {"atoms": "Se–O", "angstrom": 2.92}, "hydrogens_on_no_anion": 0, "oxygens_with_two_or_more_hydrogens": 0, "silicons_with_under_four_anions": 0, "quench_ps": 13.8, "structure_from_learned_potential": {"lattice_angstrom": [[11.424, 0.0, 0.0], [-5.712, 9.894, 0.0], [0.0, 0.0, 28.123]], "sites_fractional": [["W", 0.1713, 0.6685, 0.059], ["Se", 0.8369, 0.3352, 1.0], ["Se", 0.8386, 0.336, 0.1187], ["W", 0.3384, 0.0033, 0.0597], ["Se", 0.0033, 0.6681, 0.0008], ["Se", 0.0045, 0.6688, 0.1181], ["W", 0.1711, 0.1692, 0.0591], ["Se", 0.8392, 0.8356, 0.9995], ["Se", 0.8378, 0.8357, 0.1182], ["W", 0.3374, 0.502, 0.0584], ["Se", 0.0044, 0.1688, 0.9996], ["Se", 0.0043, 0.1691, 0.1181], ["W", 0.5052, 0.8365, 0.0588], ["Se", 0.1708, 0.5024, 0.9994], ["Se", 0.1714, 0.5019, 0.1178], ["W", 0.5046, 0.3358, 0.0594], ["Se", 0.1724, 0.0034, 0.001], ["Se", 0.1713, 0.0033, 0.1185], ["W", 0.6716, 0.6693, 0.0587], ["Se", 0.3383, 0.3351, 0.9996], ["Se", 0.3373, 0.3359, 0.1175], ["W", 0.8377, 0.0023, 0.0589], ["Se", 0.505, 0.6696, 0.9995], ["Se", 0.5042, 0.6688, 0.117], ["W", 0.6717, 0.1692, 0.0597], ["Se", 0.3377, 0.8365, 0.0003], ["Se", 0.3377, 0.8352, 0.1182], ["W", 0.8366, 0.5011, 0.0594], ["Se", 0.5059, 0.1696, 0.0009], ["Se", 0.5047, 0.1697, 0.119], ["W", 0.005, 0.8367, 0.0594], ["Se", 0.6707, 0.5015, 0.0001], ["Se", 0.6708, 0.5032, 0.1183], ["W", 0.0042, 0.3356, 0.0588], ["Se", 0.6717, 0.0034, 1.0], ["Se", 0.6713, 0.0016, 0.1184], ["O", 0.5933, 0.2616, 0.411], ["O", 0.3238, 0.6481, 0.3116], ["O", 0.1315, 0.9353, 0.6547], ["O", 0.9655, 0.1563, 0.4614], ["O", 0.4909, 0.0134, 0.5377], ["O", 0.6508, 0.5064, 0.4749], ["O", 0.3805, 0.8531, 0.6105], ["O", 0.5369, 0.5823, 0.7303], ["O", 0.1183, 0.0303, 0.4767], ["Hf", 0.6747, 0.0115, 0.8313], ["O", 0.8474, 0.9153, 0.5088], ["Si", 0.2091, 0.1337, 0.4339], ["Si", 0.002, 0.6704, 0.3726], ["O", 0.9237, 0.1507, 0.5825], ["O", 0.1121, 0.7917, 0.581], ["O", 0.0763, 0.1603, 0.6544], ["O", 0.2813, 0.3071, 0.3534], ["Si", 0.2045, 0.5958, 0.6975], ["Si", 0.2137, 0.9862, 0.7036], ["Si", 0.47, 0.108, 0.4079], ["Si", 0.1623, 0.2189, 0.703], ["O", 0.6733, 0.889, 0.5821], ["O", 0.8465, 0.0998, 0.8625], ["Si", 0.6937, 0.8506, 0.5284], ["O", 0.0632, 0.7927, 0.4116], ["O", 0.0597, 0.8406, 0.2199], ["O", 0.8691, 0.569, 0.5759], ["Si", 0.3246, 0.391, 0.2497], ["Si", 0.2633, 0.3895, 0.488], ["Si", 0.8295, 0.844, 0.7996], ["O", 0.218, 0.9786, 0.829], ["Si", 0.4403, 0.0057, 0.5916], ["Hf", 0.6868, 0.5407, 0.7396], ["O", 0.3334, 0.7786, 0.4866], ["Si", 0.1568, 0.9521, 0.5981], ["O", 0.5793, 0.7242, 0.2323], ["Si", 0.4364, 0.3948, 0.3387], ["Si", 0.9782, 0.3149, 0.7228], ["O", 0.6403, 0.15, 0.8061], ["Hf", 0.2229, 0.6819, 0.6045], ["Hf", 0.9595, 0.8452, 0.4529], ["O", 0.5534, 0.9598, 0.714], ["O", 0.3691, 0.2769, 0.2359], ["O", 0.2151, 0.5007, 0.4736], ["O", 0.4212, 0.4838, 0.4997], ["O", 0.8086, 0.0011, 0.66], ["O", 0.9721, 0.7326, 0.325], ["Si", 0.7046, 0.2653, 0.765], ["O", 0.5524, 0.0956, 0.6319], ["Si", 0.713, 0.8584, 0.6338], ["O", 0.8559, 0.2867, 0.7581], ["O", 0.0061, 0.7373, 0.8195], ["O", 0.2606, 0.2895, 0.446], ["Si", 0.2044, 0.6819, 0.3084], ["Si", 0.3837, 0.1838, 0.2773], ["O", 0.1004, 0.8478, 0.908], ["Hf", 0.4271, 0.536, 0.6679], ["Hf", 0.9202, 0.7212, 0.8801], ["Hf", 0.0729, 0.894, 0.2861], ["Hf", 0.1002, 0.1771, 0.3218], ["O", 0.2331, 0.0876, 0.2997], ["O", 0.2574, 0.5501, 0.6484], ["O", 0.8747, 0.5299, 0.3905], ["O", 0.3638, 0.0391, 0.9079], ["O", 0.0836, 0.4753, 0.7261], ["O", 0.3189, 0.0408, 0.5893], ["O", 0.5451, 0.9302, 0.8854], ["Hf", 0.5386, 0.7941, 0.7379], ["O", 0.0811, 0.0745, 0.3943], ["Si", 0.5253, 0.0722, 0.6892], ["O", 0.0619, 0.2403, 0.7395], ["O", 0.7967, 0.7061, 0.4105], ["Si", 0.9987, 0.67, 0.5454], ["O", 0.7929, 0.7757, 0.6261], ["Si", 0.9423, 0.0942, 0.4096], ["O", 0.3281, 0.107, 0.4176], ["O", 0.1564, 0.6878, 0.6711], ["Hf", 0.6873, 0.4624, 0.4114], ["Si", 0.0909, 0.886, 0.7943], ["Si", 0.4267, 0.9714, 0.304], ["O", 0.7008, 0.4015, 0.7786], ["O", 0.3937, 0.6525, 0.8789], ["O", 0.1201, 0.6366, 0.3571], ["O", 0.584, 0.6921, 0.4421], ["O", 0.4902, 0.0111, 0.4452], ["O", 0.3006, 0.3576, 0.6927], ["O", 0.7537, 0.5345, 0.6778], ["O", 0.7281, 0.9005, 0.7831], ["O", 0.7956, 0.7176, 0.7655], ["O", 0.9799, 0.9947, 0.2934], ["O", 0.4849, 0.8243, 0.8063], ["O", 0.8215, 0.9325, 0.4126], ["Si", 0.9316, 0.1451, 0.6391], ["Si", 0.2414, 0.9183, 0.8783], ["O", 0.17, 0.3105, 0.2673], ["O", 0.6219, 0.2148, 0.7152], ["O", 0.2817, 0.803, 0.8655], ["O", 0.3456, 0.662, 0.727], ["O", 0.3482, 0.4946, 0.2071], ["Si", 0.4787, 0.9222, 0.4914], ["O", 0.3692, 0.0275, 0.6982], ["O", 0.9557, 0.7264, 0.5017], ["Hf", 0.7301, 0.5875, 0.6147], ["O", 0.4836, 0.2921, 0.3162], ["O", 0.457, 0.039, 0.3559], ["O", 0.5319, 0.5059, 0.6205], ["O", 0.436, 0.4893, 0.2924], ["O", 0.579, 0.7638, 0.6668], ["O", 0.6365, 0.7668, 0.3513], ["O", 0.6417, 0.6876, 0.5311], ["Si", 0.7013, 0.7721, 0.402], ["O", 0.9901, 0.95, 0.7926], ["O", 0.807, 0.7952, 0.8552], ["O", 0.1158, 0.6182, 0.2599], ["O", 0.2636, 0.8486, 0.3011], ["O", 0.0722, 0.0047, 0.571], ["Si", 0.4194, 0.7974, 0.8599], ["O", 0.3142, 0.6205, 0.5575], ["O", 0.1004, 0.6083, 0.5331], ["O", 0.1409, 0.8685, 0.7431], ["O", 0.6025, 0.8918, 0.4955], ["Hf", 0.5169, 0.7333, 0.2973], ["O", 0.4404, 0.083, 0.264], ["O", 0.5523, 0.4874, 0.3752], ["O", 0.9515, 0.176, 0.3621], ["O", 0.9225, 0.2644, 0.669], ["O", 0.2033, 0.1133, 0.7242], ["O", 0.1761, 0.2946, 0.5306], ["Si", 0.2469, 0.626, 0.5082], ["O", 0.8247, 0.529, 0.8934], ["Si", 0.5727, 0.5887, 0.4855], ["Hf", 0.0142, 0.1105, 0.5293], ["O", 0.5198, 0.9076, 0.2913], ["H", 0.0958, 0.5277, 0.2526], ["H", 0.6307, 0.7995, 0.2114], ["H", 0.4356, 0.5786, 0.2081], ["H", 0.0692, 0.7635, 0.2124], ["H", 0.7708, 0.4511, 0.8739], ["H", 0.3217, 0.6062, 0.9015], ["H", 0.4464, 0.0349, 0.9076], ["H", 0.9427, 0.1408, 0.8634]]}, "structure_after_r2scan": {"lattice_angstrom": [[11.424, 0.0, 0.0], [-5.712, 9.894, 0.0], [0.0, 0.0, 28.123]], "sites_fractional": [["W", 0.2014, 0.6721, 0.057], ["Se", 0.8665, 0.3383, 0.9977], ["Se", 0.8685, 0.3384, 0.117], ["W", 0.3681, 0.0054, 0.0581], ["Se", 0.0332, 0.671, 0.9985], ["Se", 0.0349, 0.6715, 0.1166], ["W", 0.2013, 0.1725, 0.0578], ["Se", 0.8691, 0.8364, 0.9969], ["Se", 0.8674, 0.8384, 0.1163], ["W", 0.3675, 0.5045, 0.0568], ["Se", 0.0351, 0.1717, 0.9976], ["Se", 0.0328, 0.1713, 0.1164], ["W", 0.5345, 0.8387, 0.0567], ["Se", 0.2011, 0.5054, 0.9974], ["Se", 0.2002, 0.5047, 0.1158], ["W", 0.5336, 0.3379, 0.058], ["Se", 0.2027, 0.0072, 0.9995], ["Se", 0.2014, 0.0059, 0.1176], ["W", 0.7012, 0.6713, 0.0569], ["Se", 0.3679, 0.3374, 0.9979], ["Se", 0.3674, 0.3392, 0.1168], ["W", 0.8677, 0.0043, 0.0565], ["Se", 0.5346, 0.6718, 0.9974], ["Se", 0.5343, 0.6716, 0.1156], ["W", 0.702, 0.1717, 0.0577], ["Se", 0.3675, 0.8397, 0.9978], ["Se", 0.368, 0.8374, 0.1168], ["W", 0.8667, 0.5041, 0.0576], ["Se", 0.5352, 0.172, 0.999], ["Se", 0.5351, 0.1717, 0.1175], ["W", 0.0354, 0.8392, 0.0577], ["Se", 0.699, 0.5026, 0.9986], ["Se", 0.7007, 0.5056, 0.1171], ["W", 0.0335, 0.3383, 0.0567], ["Se", 0.7012, 0.0057, 0.9975], ["Se", 0.7016, 0.0037, 0.1164], ["O", 0.5847, 0.2592, 0.4117], ["O", 0.3103, 0.6417, 0.3079], ["O", 0.1206, 0.9307, 0.655], ["O", 0.957, 0.1529, 0.4613], ["O", 0.4814, 0.01, 0.5381], ["O", 0.642, 0.5042, 0.4755], ["O", 0.3668, 0.846, 0.6098], ["O", 0.5294, 0.5834, 0.7314], ["O", 0.1095, 0.0279, 0.4774], ["Hf", 0.6697, 0.0119, 0.8321], ["O", 0.8376, 0.9135, 0.5097], ["Si", 0.1998, 0.1313, 0.4345], ["Si", 0.9936, 0.6677, 0.3719], ["O", 0.9154, 0.1474, 0.5825], ["O", 0.1025, 0.7898, 0.5808], ["O", 0.0716, 0.1606, 0.654], ["O", 0.2727, 0.3044, 0.3544], ["Si", 0.1969, 0.594, 0.6978], ["Si", 0.2041, 0.9813, 0.7038], ["Si", 0.4607, 0.1057, 0.4083], ["Si", 0.1556, 0.2173, 0.7033], ["O", 0.6631, 0.8872, 0.5827], ["O", 0.8404, 0.108, 0.8625], ["Si", 0.684, 0.8485, 0.5291], ["O", 0.0539, 0.7875, 0.4121], ["O", 0.0491, 0.8455, 0.2186], ["O", 0.861, 0.5681, 0.5765], ["Si", 0.3203, 0.3898, 0.2495], ["Si", 0.2536, 0.3871, 0.4884], ["Si", 0.8254, 0.8488, 0.8011], ["O", 0.2161, 0.9888, 0.8271], ["Si", 0.4296, 0.9999, 0.5919], ["Hf", 0.6787, 0.5413, 0.7421], ["O", 0.3253, 0.7754, 0.4872], ["Si", 0.1476, 0.9494, 0.5986], ["O", 0.5739, 0.7235, 0.2337], ["Si", 0.4278, 0.392, 0.3394], ["Si", 0.9701, 0.3117, 0.7227], ["O", 0.6311, 0.146, 0.8054], ["Hf", 0.2085, 0.6755, 0.6044], ["Hf", 0.9515, 0.8438, 0.4516], ["O", 0.5461, 0.9555, 0.7143], ["O", 0.3652, 0.276, 0.2363], ["O", 0.2048, 0.4975, 0.4735], ["O", 0.4116, 0.4815, 0.4999], ["O", 0.8033, 0.9995, 0.6602], ["O", 0.9658, 0.7335, 0.3249], ["Si", 0.6942, 0.2614, 0.7645], ["O", 0.5426, 0.0883, 0.632], ["Si", 0.7051, 0.8569, 0.6342], ["O", 0.8461, 0.2848, 0.7568], ["O", 0.0008, 0.7478, 0.8234], ["O", 0.2492, 0.2866, 0.4463], ["Si", 0.1928, 0.6785, 0.3068], ["Si", 0.3772, 0.182, 0.2777], ["O", 0.1058, 0.8701, 0.9081], ["Hf", 0.4197, 0.5359, 0.6691], ["Hf", 0.9218, 0.7406, 0.885], ["Hf", 0.0656, 0.8933, 0.2851], ["Hf", 0.0935, 0.176, 0.3211], ["O", 0.2258, 0.0863, 0.2999], ["O", 0.2501, 0.5491, 0.6487], ["O", 0.8653, 0.5279, 0.3898], ["O", 0.371, 0.0576, 0.9039], ["O", 0.0775, 0.4718, 0.7262], ["O", 0.3098, 0.0376, 0.5899], ["O", 0.5408, 0.9323, 0.886], ["Hf", 0.5318, 0.7911, 0.7398], ["O", 0.0719, 0.0695, 0.3949], ["Si", 0.5153, 0.0655, 0.6894], ["O", 0.0524, 0.2357, 0.7392], ["O", 0.7871, 0.7036, 0.4107], ["Si", 0.9885, 0.6695, 0.5451], ["O", 0.785, 0.7741, 0.6256], ["Si", 0.9339, 0.0917, 0.4093], ["O", 0.3195, 0.1053, 0.4186], ["O", 0.1455, 0.6834, 0.6713], ["Hf", 0.6787, 0.4597, 0.412], ["Si", 0.0852, 0.8906, 0.7949], ["Si", 0.4169, 0.968, 0.3045], ["O", 0.6892, 0.3968, 0.7779], ["O", 0.3828, 0.6549, 0.88], ["O", 0.1115, 0.6339, 0.3562], ["O", 0.5751, 0.6895, 0.4427], ["O", 0.4807, 0.0085, 0.4457], ["O", 0.2933, 0.3581, 0.6942], ["O", 0.7553, 0.5445, 0.6812], ["O", 0.7225, 0.9022, 0.7832], ["O", 0.7846, 0.7139, 0.7705], ["O", 0.9724, 0.9932, 0.2939], ["O", 0.4786, 0.8226, 0.8074], ["O", 0.8127, 0.9297, 0.4125], ["Si", 0.9257, 0.1433, 0.6391], ["Si", 0.244, 0.9338, 0.877], ["O", 0.1651, 0.3081, 0.267], ["O", 0.6106, 0.2095, 0.7148], ["O", 0.2792, 0.8145, 0.8649], ["O", 0.3388, 0.6612, 0.7269], ["O", 0.3448, 0.4938, 0.2072], ["Si", 0.4698, 0.9196, 0.4917], ["O", 0.3581, 0.0178, 0.6976], ["O", 0.9453, 0.7274, 0.502], ["Hf", 0.7249, 0.5858, 0.6174], ["O", 0.4751, 0.2892, 0.3173], ["O", 0.4454, 0.0361, 0.3565], ["O", 0.5276, 0.5041, 0.6233], ["O", 0.4287, 0.4869, 0.2933], ["O", 0.573, 0.7624, 0.6676], ["O", 0.6242, 0.7623, 0.3519], ["O", 0.6307, 0.6854, 0.5317], ["Si", 0.6912, 0.7693, 0.4022], ["O", 0.9839, 0.9533, 0.79], ["O", 0.8087, 0.8128, 0.8576], ["O", 0.0997, 0.6181, 0.2592], ["O", 0.2536, 0.8463, 0.301], ["O", 0.0641, 0.0031, 0.5713], ["Si", 0.4126, 0.8008, 0.8611], ["O", 0.2995, 0.613, 0.5578], ["O", 0.0897, 0.6079, 0.5319], ["O", 0.1312, 0.8655, 0.7438], ["O", 0.5943, 0.8903, 0.4956], ["Hf", 0.5055, 0.7282, 0.2973], ["O", 0.4331, 0.0805, 0.2647], ["O", 0.5432, 0.4838, 0.3765], ["O", 0.9453, 0.1748, 0.3621], ["O", 0.917, 0.2634, 0.6684], ["O", 0.199, 0.1123, 0.7234], ["O", 0.1667, 0.2921, 0.5312], ["Si", 0.2358, 0.6225, 0.5082], ["O", 0.8364, 0.5509, 0.8984], ["Si", 0.5637, 0.5863, 0.486], ["Hf", 0.0052, 0.1071, 0.5293], ["O", 0.5098, 0.9031, 0.2935], ["H", 0.0854, 0.5325, 0.2478], ["H", 0.6398, 0.793, 0.2135], ["H", 0.4336, 0.5763, 0.2069], ["H", 0.0453, 0.7639, 0.2073], ["H", 0.7804, 0.4607, 0.887], ["H", 0.3143, 0.6092, 0.9038], ["H", 0.4511, 0.0494, 0.9052], ["H", 0.9235, 0.1324, 0.8784]]}, "definitions": "The barrier for holes is the channel's valence edge less the insulator's, and that for electrons is the insulator's conduction edge less the channel's. By our own rule, the glass's valence edge passes over one filled level for every 20 anions, which in oxides usually puts it 0.2 to 0.7 eV under the highest, and with nitrogen can put it further. Its conduction edge passes over up to as many empty levels that are spread over fewer than ten atoms.", "run_times": ["r²SCAN and HSE06 on the channel in our DFT code, 2 runs (3 to 12 atoms): 24 to 45 s each on 16 vCPUs (AMD EPYC, Intel Xeon).", "melt, quench and vibrations of the glass with PET-MAD, 6 runs (111 atoms): 2,100 to 2,562 s each on 4 vCPUs (AMD EPYC).", "r²SCAN relaxation of the glass in our DFT code, 6 runs (111 atoms): 136 to 384 s each on 16 vCPUs (AMD EPYC, Intel Xeon).", "levels of the glass in our DFT code, once with HSE06 and twice with dielectric-dependent PBE0, 6 runs (111 atoms): 381 to 595 s each on 16 vCPUs (AMD EPYC, Intel Xeon).", "melt and quench of the film with PET-MAD, 16 runs (141 atoms): 845 to 2,476 s each on 4 vCPUs (AMD EPYC, Intel Xeon).", "relaxation of the sheet on the film with PET-MAD and D3, 16 runs (177 atoms): 141 to 790 s each on 4 vCPUs (AMD EPYC, Intel Xeon).", "r²SCAN+rVV10 relaxation of the stack in our DFT code, 16 runs (177 atoms): 93 to 211 s each on 16 vCPUs (AMD EPYC)."]}